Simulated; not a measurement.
{"reaction": "[Ge(OH)₅]⁻ + C₂H₅NO₂ ⇌ [Ge(C₂H₃NO₂)(OH)₃]⁻ + 2 H₂O", "what": "Exchange of hydroxide, oxide or water for C₂H₅NO₂, to give Ge(IV) with 1 × acetohydroxamate, at a net charge of −1", "ligand": {"name": "acetohydroxamate", "as_a_neutral_molecule": "C₂H₅NO₂", "SMILES_without_its_movable_protons,_and_with_its_donors_numbered": "CC(=[O:1])[N-:3][O-:2]"}, "about": "An equilibrium in water at 25 °C and infinite dilution, of the sort that decides what wet etches, cleans and polishes dissolve and keep in solution. A complex here has one central atom, and is given in its lowest form found, with whatever number of bound waters that has. Ions and ligands are crossed to fill series, so many of these species would really precipitate, polymerise or react further, or form too slowly to be seen, and none of that is considered.", "series": ["Exchange of hydroxide, oxide or water for C₂H₅NO₂, to give M(IV) with 1 × acetohydroxamate, at a net charge of −1", "Exchange of hydroxide, oxide or water for L, with a charge of 0, to give Ge(IV) with 1 × L, at a net charge of −1", "Exchange of hydroxide, oxide or water for C₂H₅NO₂, to give Ge(IV) with n × acetohydroxamate, at a net charge of −1", "Exchange of hydroxide, oxide or water for C₂H₅NO₂, to give Ge(IV) with 1 × acetohydroxamate, at a net charge of q"], "method": {"solvent": "There are two models of the water, both inside a continuum. The fuller one gives each solute 12 explicit outer waters, beyond any that are bound to its centre. The other has no outer waters. The continuum has no hydrogen bonds, and hydrates small or highly charged ions too weakly, so without outer waters a reaction that neutralises charge is often too favourable by many powers of ten.", "structures": "The learned potential OrbMol-v2, with a cheap continuum and corrections from DFT, searched the number of bound waters, the donors, the protons' places, the shape and the conformation. The lowest forms were then relaxed in B3LYP-D4 by PySCF, in C-PCM water with SMD's radii, with def2-SVP on H to F, def2-TZVP on heavier atoms (less the main groups' f functions), and diffuse functions on N, chalcogens and halogens. They were ranked by their free energy in ωB97M-V, the main method, less 8 kJ/mol for each bound water, which is our estimate of its gain from outer waters. The lowest was given outer waters, as were any close second and any likely form with one or two more bound waters, which may last only among outer ones. The lowest of those was then taken, by that method and the potential's vibrations, or by DFT's own where those were in doubt. It's used in every method. The model with no outer waters uses the form from which that cluster was begun, which needn't be its own lowest. Except under its clusters, a species is described below as it is with no outer waters.", "outer_waters": "The learned potential searched about 250 arrangements of the outer waters on that form, and B3LYP-D4 relaxed the whole of the likeliest cluster in which the solute keeps its protons and ligands. Its vibrations are from one-sided differences of DFT's forces, less the potential's estimate of their anharmonic error. A solute X has the chemical potential of X(H₂O)₁₂, less that of (H₂O)₁₂ at a twelfth of the liquid's concentration. One minimum so stands for the liquid's many arrangements. Bound waters may come off as it relaxes, which leaves more than 12 outer ones, and those further ones are subtracted at water's own chemical potential. The solute's conformation isn't searched again among the waters, so it may keep an inner hydrogen bond that they would really open. A free ligand, or an ion with only water's ligands, usually has the mean of two or three independent searches. Any CCSD(T) value with outer waters is ωB97M-V's, plus what CCSD(T) changes in the reaction without them, in which each proton is for this counted as H₃O⁺ less H₂O. There is none if a species has another form among the waters.", "free_energies": "All methods share the terms for nuclear motion: a rigid rotor with B3LYP-D4's unscaled harmonic vibrations, from differences of its forces, with Grimme's free-rotor entropy for modes under about 100 cm⁻¹. Small imaginary wavenumbers, which waters' nearly free turns often give, count as real. The terms include the spin's multiplicity and the symmetry number, which for a complex and its clusters is that of its donors on the nearest ideal polyhedron, halved if it's chiral and its ligand isn't. A linear complex has the whole molecule's, if that is larger. Other forms, conformers and orbital degeneracy aren't counted. Solutes are at 1 mol/L, and water is the pure liquid.", "energies": "Final energies are single points by PySCF, in the def2-TZVPD basis with density fitting, in SMD's continuum of water at 25 °C, with SMD18's radii for Br and I and at least 2 Å for each metal. Elements past Kr have def2's scalar-relativistic core potentials, and there is no other relativity, no spin–orbit coupling and no counterpoise correction. The second continuum is C-PCM, with 1.2 times the van der Waals radii (1.32 Å for H, and at least 2.4 Å for metals) and no surface tensions. The values in a vacuum are on the same structures. There most ions with two or more negative charges don't bind their last electrons, which only the basis holds in. CCSD(T) is a composite estimate of its basis limit in a vacuum, with ωB97M-V's solvation energy added: Hartree–Fock in quadruple zeta, MP2's correlation extrapolated from triple and quadruple zeta (both by PySCF), and Psi4's DLPNO-CCSD(T) less its local MP2 in triple zeta, with its normal cut-offs, but for a tight one on pairs and looser ones on triples. The bases are jun-cc-pV(n+d)Z for H, B to F and Al to Cl, cc-pwCVnZ for the d block, and aug-cc-pwCVnZ less its highest diffuse shell for the heavier p block, with core potentials from Cu on. The d block's outer cores and the heavier p block's d shells are correlated, and other cores are frozen. On 14 small reactions of ours, the local approximation was 0.014 eV (0.6% of their mean size) from canonical CCSD(T) on average, and at most 0.04 eV (3%), and bound every complex a little too weakly.", "water": "With outer waters, a water molecule's chemical potential is the step from (H₂O)₁₂ to (H₂O)₁₃, by the means of about 16 searches of each. Without them, it's that of one molecule in the continuum, at 55.34 mol/L.", "properties": "Charges, spins and Wiberg's bond orders are of ωB97M-V's orbitals in SMD, in intrinsic atomic orbitals that are built on the free atoms' Hartree–Fock orbitals. The frontier levels are that calculation's too, where the lowest empty one is often a diffuse state, and the dipole is about the centre of mass.", "tests": "Of 464 species that were searched again with twice the starts, 13 came out over 14 kJ/mol lower with outer waters, which is 2.5 powers of ten in a constant, and 13 as much higher. The largest fall was 25 kJ/mol. Of 925 searches of outer waters on ions that had several, 1 ended over 25 kJ/mol above their middle one, or the lower of two. Such a stray is left out, but wouldn't be noticed in a complex with a ligand, which nearly always has only one. In 189 reactions with no outer waters, ωB97M-V/def2-QZVPPD was 2.9 kJ/mol from the main method on average (4.2% of their free energies' mean size). In 189 reactions with no outer waters, ωB97M-V by Psi4 was 0.9 kJ/mol from the main method on average (1.3% of their free energies' mean size).", "runs": "The runs below include those on rival forms, whose warnings needn't apply to the forms that are used."}, "results": [{"model": "with 12 outer waters", "equation": "[Ge(OH)₅]⁻ + C₂H₅NO₂ ⇌ [Ge(C₂H₃NO₂)(OH)₃]⁻ + 2 H₂O", "known_error": "We found too few measured constants of this sort to check it. As a rough guide, this is the check of our binding constants. Against 553 binding constants that were measured, or follow from measured constants, ωB97M-V's values with 12 outer waters were 2.5 powers of ten off on average (50% of their mean size), with a mean error of +1.8.", "scatter": "Independent searches of one solute's outer waters scatter by about 6 kJ/mol, which here is a standard deviation of about 1.3 in the value.", "log₁₀ K of exchange": {"ωB97M-V": 5.3, "PBE0-D3(BJ)": 5.8, "r²SCAN-D4": 5.4, "CCSD(T)": 8.2}, "agreement": "The 4 methods agree in sign, and span 2.9, or 55% of ωB97M-V's value. They share the structures and the model of the water, whose errors aren't in that spread."}, {"model": "with no outer waters", "equation": "[Ge(OH)₅]⁻ + C₂H₅NO₂ ⇌ [Ge(C₂H₃NO₂)(OH)₃]⁻ + 2 H₂O", "known_error": "We found too few measured constants of this sort to check it. As a rough guide, this is the check of our binding constants. Against 553 binding constants that were measured, or follow from measured constants, ωB97M-V's values with no outer waters were 9.3 powers of ten off on average (185% of their mean size), with a mean error of +9.3.", "log₁₀ K of exchange": {"ωB97M-V": 6.4, "PBE0-D3(BJ)": 5.9, "r²SCAN-D4": 5.8, "LC-ωPBE-D3(BJ)": 5.6, "CCSD(T)": 9.2}, "agreement": "The 5 methods agree in sign, and span 3.6, or 56% of ωB97M-V's value. They share the structures and the model of the water, whose errors aren't in that spread.", "in_another_continuum": {"ωB97M-V in C-PCM": 6.8}}], "free_energy's_parts_kJ_per_mol": {"ωB97M-V energy in a vacuum": -32.8, "ωB97M-V SMD solvation": 12.5, "B3LYP-D4 nuclear motion, with spin and symmetry": -16.1, "total with no outer waters": -36.4, "ωB97M-V change to the model with outer waters": 6.0, "total with 12 outer waters": -30.3}, "species": [{"species": "[Ge(OH)₅]⁻", "spin": "singlet", "coordination_number": 5, "shape": "trigonal bipyramidal", "bonds_to_the_centre": [{"donor": "OH", "B3LYP-D4_lengths_Å": [1.829, 1.829, 1.833, 1.875, 1.911], "ωB97M-V_bond_orders": [0.68, 0.67, 0.67, 0.6, 0.57]}], "ωB97M-V_charges_e": {"Ge": 1.7, "OH, on average": -0.54}, "most_positive_proton": {"on": "O", "ωB97M-V_charge_e": 0.395, "B3LYP-D4_bond_length_Å": 0.97}, "ωB97M-V_levels_eV": {"highest filled": -10.426, "lowest empty": 0.683}, "ωB97M-V_dipole_D": 5.75, "ωB97M-V_SMD_solvation_energy_kJ_per_mol": -310.9, "CCSD_T1_diagnostic": 0.0137, "B3LYP-D4_zero_point_energy_kJ_per_mol": 178.2, "B3LYP-D4_symmetric_stretch_of_the_bonds_to_the_centre_cm⁻¹": 607, "symmetry_number": 6, "searched": {"relaxations by the learned potential": 264, "constitutions ranked by DFT": 7, "forms that DFT began to relax": 7}, "other_forms": [{"form": "[GeO(OH)₃]⁻", "spin": "singlet", "shape": "tetrahedral", "donors": {"OH": 3, "O": 1}, "free_energy_above_it_with_no_outer_waters_kJ_per_mol": {"ωB97M-V": 12.7, "PBE0-D3(BJ)": 8.2, "r²SCAN-D4": 15.8, "LC-ωPBE-D3(BJ)": 8.3}}], "its_clusters_with_outer_waters": [{"hydrogen_bonds_given_to_the_outer_waters": 5, "hydrogen_bonds_taken_from_them": 7, "ωB97M-V_charge_on_them_e": -0.33, "B3LYP-D4_bonds_to_the_centre_Å": {"OH": [1.814, 1.826, 1.83, 1.887, 1.918]}, "ωB97M-V_chemical_potential_less_that_with_no_outer_waters_kJ_per_mol": -2.9}, {"hydrogen_bonds_given_to_the_outer_waters": 3, "hydrogen_bonds_taken_from_them": 6, "ωB97M-V_charge_on_them_e": -0.33, "B3LYP-D4_bonds_to_the_centre_Å": {"OH": [1.812, 1.829, 1.837, 1.879, 1.902]}, "ωB97M-V_chemical_potential_less_that_with_no_outer_waters_kJ_per_mol": -7.5}, {"hydrogen_bonds_given_to_the_outer_waters": 5, "hydrogen_bonds_taken_from_them": 6, "ωB97M-V_charge_on_them_e": -0.28, "B3LYP-D4_bonds_to_the_centre_Å": {"OH": [1.824, 1.827, 1.827, 1.871, 1.932]}, "ωB97M-V_chemical_potential_less_that_with_no_outer_waters_kJ_per_mol": 8.0}]}, {"species": "C₂H₅NO₂", "spin": "singlet", "the_ligands'_movable_protons_are_on": {"amide N": 1, "O on N": 1}, "most_positive_proton": {"on": "O", "ωB97M-V_charge_e": 0.414, "B3LYP-D4_bond_length_Å": 0.982}, "ωB97M-V_most_negative_donor's_charge_e": -0.68, "ωB97M-V_levels_eV": {"highest filled": -9.437, "lowest empty": 1.103}, "ωB97M-V_dipole_D": 4.94, "ωB97M-V_SMD_solvation_energy_kJ_per_mol": -39.8, "CCSD_T1_diagnostic": 0.0153, "B3LYP-D4_zero_point_energy_kJ_per_mol": 201.1, "symmetry_number": 1, "searched": {"relaxations by the learned potential": 132, "constitutions ranked by DFT": 3, "forms that DFT began to relax": 4}, "its_clusters_with_outer_waters": [{"hydrogen_bonds_given_to_the_outer_waters": 2, "hydrogen_bonds_taken_from_them": 3, "ωB97M-V_charge_on_them_e": -0.04, "ωB97M-V_chemical_potential_less_that_with_no_outer_waters_kJ_per_mol": 6.0}, {"hydrogen_bonds_given_to_the_outer_waters": 2, "hydrogen_bonds_taken_from_them": 3, "ωB97M-V_charge_on_them_e": 0.0, "ωB97M-V_chemical_potential_less_that_with_no_outer_waters_kJ_per_mol": 9.5}, {"hydrogen_bonds_given_to_the_outer_waters": 2, "hydrogen_bonds_taken_from_them": 3, "ωB97M-V_charge_on_them_e": -0.02, "ωB97M-V_chemical_potential_less_that_with_no_outer_waters_kJ_per_mol": 3.8}]}, {"species": "[Ge(C₂H₃NO₂)(OH)₃]⁻", "spin": "singlet", "coordination_number": 5, "shape": "trigonal bipyramidal", "opposite_each_other": ["OH and carbonyl O of C₂H₃NO₂"], "bonds_to_the_centre": [{"donor": "O on N of C₂H₃NO₂", "B3LYP-D4_lengths_Å": [1.856], "ωB97M-V_bond_orders": [0.65]}, {"donor": "carbonyl O of C₂H₃NO₂", "B3LYP-D4_lengths_Å": [1.966], "ωB97M-V_bond_orders": [0.47]}, {"donor": "OH", "B3LYP-D4_lengths_Å": [1.81, 1.816, 1.848], "ωB97M-V_bond_orders": [0.7, 0.69, 0.64]}], "ωB97M-V_charges_e": {"Ge": 1.67, "C₂H₃NO₂": -1.14, "OH, on average": -0.51}, "most_positive_proton": {"on": "O", "ωB97M-V_charge_e": 0.402, "B3LYP-D4_bond_length_Å": 0.97}, "ωB97M-V_levels_eV": {"highest filled": -8.604, "lowest empty": 0.753}, "ωB97M-V_dipole_D": 3.61, "ωB97M-V_SMD_solvation_energy_kJ_per_mol": -276.6, "CCSD_T1_diagnostic": 0.0151, "B3LYP-D4_zero_point_energy_kJ_per_mol": 254.0, "symmetry_number": 1, "searched": {"relaxations by the learned potential": 176, "constitutions ranked by DFT": 27, "forms that DFT began to relax": 9}, "other_forms": [{"form": "[Ge(C₂H₄NO₂)(OH)₄]⁻", "spin": "singlet", "shape": "trigonal bipyramidal", "donors": {"O on N of C₂H₄NO₂": 1, "OH": 4}, "the_ligands'_movable_protons_are_on": {"amide N": 1}, "free_energy_above_it_with_no_outer_waters_kJ_per_mol": {"ωB97M-V": 17.5, "PBE0-D3(BJ)": 14.0, "r²SCAN-D4": 13.1, "LC-ωPBE-D3(BJ)": 13.7}}], "B3LYP-D4_harmonic_wavenumbers_cm⁻¹": "73 96 143 178 222 245 256 266 275 288 323 339 351 376 493 581 629 642 642 646 699 887 924 934 943 1008 1039 1042 1343 1414 1420 1421 1634 3035 3111 3151 3788 3797 3806", "B3LYP-D4_atoms_Å": "Ge 0.000 0.000 0.000; C 3.939 -1.331 -0.195; C 2.644 -0.589 -0.266; O 1.555 -1.193 0.164; N 2.602 0.618 -0.742; O 1.283 1.126 -0.728; H 3.872 -2.259 -0.786; H 4.151 -1.616 0.848; H 4.764 -0.716 -0.578; O -0.907 -1.271 -0.916; O -0.183 -0.076 1.805; O -1.340 1.225 -0.346; H -0.375 -2.080 -0.966; H -1.075 2.114 -0.068; H -0.964 0.434 2.072", "forms_compared_with_outer_waters": {"about": "Each is from its own search, and as DFT left it. Their free energies are by ωB97M-V and the learned potential's vibrations, and are unsure by about 10 kJ/mol. ", "forms": [{"form": "[Ge(C₂H₃NO₂)(OH)₃]⁻", "spin": "singlet", "shape": "trigonal bipyramidal", "donors": {"carbonyl O of C₂H₃NO₂": 1, "O on N of C₂H₃NO₂": 1, "OH": 3}, "free_energy_kJ_per_mol": 0}, {"form": "[Ge(C₂H₄NO₂)(OH)₄]⁻", "spin": "singlet", "shape": "trigonal bipyramidal", "donors": {"O on N of C₂H₄NO₂": 1, "OH": 4}, "the_ligands'_movable_protons_are_on": {"amide N": 1}, "free_energy_kJ_per_mol": 11}]}, "its_clusters_with_outer_waters": [{"hydrogen_bonds_given_to_the_outer_waters": 3, "hydrogen_bonds_taken_from_them": 8, "ωB97M-V_charge_on_them_e": -0.31, "B3LYP-D4_bonds_to_the_centre_Å": {"O on N of C₂H₃NO₂": [1.854], "carbonyl O of C₂H₃NO₂": [1.97], "OH": [1.792, 1.823, 1.852]}, "ωB97M-V_chemical_potential_less_that_with_no_outer_waters_kJ_per_mol": -6.4}], "the_first_cluster's_B3LYP-D4_atoms_Å": "Ge 0.000 0.000 0.000; C 3.883 -1.416 -0.561; C 2.611 -0.640 -0.479; O 1.515 -1.253 -0.124; N 2.600 0.635 -0.750; O 1.302 1.169 -0.615; H 3.768 -2.236 -1.286; H 4.105 -1.864 0.420; H 4.716 -0.770 -0.867; O -1.022 -0.974 -1.103; O -0.077 -0.423 1.772; O -1.229 1.383 0.067; H -0.640 -1.869 -1.303; H -0.873 2.133 0.609; H -0.942 -0.141 2.143; O -0.101 -3.451 -1.742; H -0.847 -4.032 -1.955; H 0.329 -3.862 -0.949; O -1.530 0.109 -3.579; H -1.365 -0.308 -2.697; H -2.354 -0.293 -3.894; O 3.689 2.343 -2.727; H 3.427 1.697 -2.028; H 2.875 2.856 -2.865; O 1.499 1.629 3.014; H 1.074 0.840 2.617; H 2.213 1.891 2.386; O 1.159 -4.484 0.445; H 0.869 -5.378 0.682; H 0.965 -3.928 1.243; O -1.799 2.609 -2.329; H -1.769 1.823 -2.919; H -1.654 2.204 -1.438; O -0.271 3.383 1.712; H 0.304 2.814 2.274; H 0.369 3.911 1.184; O 1.673 4.597 0.121; H 1.376 4.299 -0.777; H 1.867 5.543 0.044; O 0.692 -2.889 2.613; H 0.390 -1.994 2.312; H -0.017 -3.215 3.186; O 0.895 3.346 -2.164; H 1.058 2.522 -1.643; H -0.069 3.278 -2.355; O 3.398 2.610 1.185; H 2.869 3.350 0.814; H 3.347 1.915 0.494; O -2.698 0.614 2.274; H -2.417 0.946 1.389; H -3.380 -0.049 2.089"}], "run_times": ["a search by a learned potential (OrbMol-v2, with a cheap continuum), with single points by B3LYP-D4 in C-PCM water in PySCF, 3 runs (3 to 11 atoms): 18 to 78 s each on 8 vCPUs (AMD EPYC, Intel Xeon).", "relaxation of the likeliest forms by B3LYP-D4 in C-PCM water, in PySCF, 3 runs (3 to 11 atoms): 17 to 216 s each on 4 vCPUs (AMD EPYC).", "a search by a learned potential (OrbMol-v2, with a cheap continuum), with single points and forces by B3LYP-D4 in C-PCM water in PySCF, 2 runs (14 to 21 atoms): 85 to 752 s each on 8 vCPUs (AMD EPYC, Intel Xeon).", "relaxation of the likeliest forms by B3LYP-D4 in C-PCM water, in PySCF, 2 runs (14 to 21 atoms): 85 to 485 s each on 8 vCPUs (AMD EPYC, Intel Xeon).", "vibrations by B3LYP-D4 in C-PCM water, in PySCF, 4 runs (3 to 11 atoms): 5 to 200 s each on 4 vCPUs (AMD EPYC).", "def2-TZVPD single points in PySCF, in four functionals in SMD water, and in ωB97M-V also in C-PCM and a vacuum, 12 runs (3 to 18 atoms): 11 to 476 s each on 4 vCPUs (AMD EPYC, Intel Xeon).", "a search for forms with more bound waters by a learned potential (OrbMol-v2, with a cheap continuum), with single points by B3LYP-D4 in C-PCM water in PySCF, 2 runs (14 to 21 atoms): 29 to 51 s each on 8 vCPUs (AMD EPYC, Intel Xeon).", "a search of outer waters by a learned potential (OrbMol-v2, with a cheap continuum), 8 runs (46 to 54 atoms): 609 to 1,012 s each on 32 vCPUs (AMD EPYC, Intel Xeon).", "relaxation with outer waters by B3LYP-D4 in C-PCM water, in PySCF, 8 runs (46 to 54 atoms): 311 to 1,159 s each on 16 vCPUs (AMD EPYC, Intel Xeon).", "vibrations with outer waters by B3LYP-D4 in C-PCM water, in PySCF, 11 runs (46 to 51 atoms): 1,013 to 2,240 s each on 32 vCPUs (AMD EPYC, Intel Xeon).", "def2-TZVPD single points in PySCF, in three functionals in SMD water, 7 runs (46 to 51 atoms): 587 to 1,195 s each on 16 vCPUs (AMD EPYC).", "vibrations by B3LYP-D4 in C-PCM water, in PySCF, 2 runs (15 to 18 atoms): 198 to 286 s each on 16 vCPUs (AMD EPYC, Intel Xeon).", "def2-TZVPD single points in PySCF, in three functionals in SMD water (54 atoms): 814 s on 32 vCPUs (AMD EPYC)."]}